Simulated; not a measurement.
{"formula": "CsScMo2O8", "space_group": "P-3m1", "property": "point defect", "of": {"defect": "interstitial Sc"}, "method": {"name": "r²SCAN supercell at one k-point, searched from several starting structures in PBEsol, corrected for its size, and set against HSE06's band edges", "program": "VASP 6.6.1, with our DFT code for the band edges and the permittivity, and pydefect 0.10.1 for the correction"}, "notes": ["Charges from +3 to +1 were calculated, in a supercell of 48 atoms whose images lie 10.0 Å apart. There, at one mean-value k-point, away from Γ, VASP relaxed four defect structures with PBEsol, and then, with r²SCAN, the best at each charge that the defect held. A relaxation stops, often at its first step in the second functional, once it is predicted to gain under 4 meV more in the first or 8 meV in the second, and that gain is counted. One that runs out of steps may have up to 50 meV left. The size correction (after Kumagai and Oba) uses a static permittivity of 5.5 to 8.4 by axis.", "Only its likeliest places were calculated, so a lower one may have been missed.", "The remaining notes are on the crystal's structure and ground state.", "In a wide-gap oxide of Ti, V, Nb, Ta, Mo or W, the gap in r²SCAN is typically 0 to 15% below the measured edge of absorption, by our tests."], "caution": "Some of these results are doubtful; see the notes after them.", "values": {"stable_charges": null, "transition_levels": null, "formation_energy_with_fermi_level_at_valence_band_top_eV": null, "formation_energy_with_fermi_level_in_mid_gap_eV": null}, "structure": {"cell": {"a": 5.837, "c": 8.083}, "sites": [["Cs", "1a", 0, 0, 0], ["Sc", "1b", 0, 0, 0.5], ["Mo", "2d", "1/3", "2/3", 0.2777], ["O", "2d", "1/3", "2/3", 0.0646], ["O", "6i", 0.1662, 0.8338, 0.3464]], "relaxed_in": "r²SCAN", "starting_structure": "a calculated one from the Materials Cloud three-dimensional crystals database, as copied in the data set Massive Atomic Diversity"}, "ground_state": {"method": "r²SCAN", "program": "our DFT code", "energy_above_hull_meV_per_atom": 0, "magnetic_order": "none"}, "notes_on_the_results": {"notes": ["The band edges are HSE06's, by our DFT code, 5.2 eV apart. Aligned by the mean electrostatic potential, HSE06's valence-band top lies 0.69 eV below r²SCAN's, and its conduction-band bottom 0.39 eV above r²SCAN's, whose gap is 4.13 eV with the supercell's settings. Unless it is said below, a deep level stays put while those edges move, so its depth changes by that edge's shift.", "The defect's levels aren't settled, since at a charge of +3 and +1 the whole cell rearranged. Started from the same rearrangement, the perfect supercell gains nothing that matters in PBEsol, so the rearrangement is the defect's own, and reaches too far for this cell.", "These further numbers aren't settled. States at a charge of +3 and +1 aren't counted, since the whole cell rearranged. If they are counted, then by r²SCAN's own states, at +3 and +1, (+3/+1) lies 1.65 eV below the conduction-band bottom. The formation energy in mid-gap is then 1.42 eV, under the conditions of growth that favour the defect most."], "on_the_method": {"known_error": "This sort of defect wasn't checked systematically, but donors' levels deeper than 0.1 eV were 0.4 eV from measured ones on average, and anion vacancies' 0.6 eV; formation energies were 0.5 eV off for Schottky and Frenkel pairs, nearly all in halides, and a like calculation of neutral oxygen vacancies was 0.8 eV off."}}, "run_times": {"this_property": ["Our DFT code, r²SCAN single point (12 atoms, 48 k-points): 6 s on 4 vCPUs (AMD EPYC).", "Our DFT code, HSE06 single point (12 atoms, 36 k-points): 18 s on 16 vCPUs (AMD EPYC).", "Our DFT code, r²SCAN single point with band energies (12 atoms, 100 k-points, bands at 4 k-points): 7 s on 4 vCPUs (AMD EPYC).", "Our DFT code, r²SCAN DFPT Γ-point phonons, permittivity and Born charges with their ground state (12 atoms, 48 k-points, further k-points of its own for the field's response): 25 s on 16 vCPUs (AMD EPYC).", "pydefect, finite-size charge corrections, 6 runs: 2 s each on 4 vCPUs (AMD EPYC), summing to 12 s.", "Its runs, timed or not, include those on the perfect crystal, and any on an element, but not those behind its hull of competing phases."]}}